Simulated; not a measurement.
{"formula": "Mn2Co21B6", "space_group": "Fm-3m", "property": "Bader charges", "method": {"name": "r²SCAN, with Bader's analysis of the density", "program": "our DFT code", "known_error": "In our tests on over 100 crystals, our DFT code's and VASP's mean charges of an element differed by 0.01 e in the median, and by about 0.3 e at most, in perchlorates, where our DFT code's match a calculation with all the electrons."}, "notes": ["Sites are numbered by element in the order of the structure's list, and are given only where an element's atoms differ by 0.05 e or more.", "A Bader charge is not an oxidation state: in a salt it's usually smaller, and in an alloy it also counts how the atoms share the space.", "Our own script averages the atoms' charges, and gives any maximum of the density on a bond between two like atoms of a non-metal or metalloid to those atoms.", "Electrons between the atoms, as in an electride, count as an atom's unless the density has a maximum there.", "The remaining notes are on the crystal's structure and ground state.", "r²SCAN puts the magnetic metals Cr, Fe and Co too low in energy beside many of their compounds, so one that has been made can seem unstable, most of all where that element is among its competing phases.", "r²SCAN can give a metal moments that are too large, or that the real one lacks, and can choose the wrong order."], "values": {"mean_charges_e": {"Mn": 0.72, "Co": 0.08, "B": -0.52}, "charges_of_unlike_sites_e": {"Co1": 0.28, "Co2": 0.07, "Co3": 0.07}, "mean_basin_volumes_Å3": {"Mn": 10.6, "Co": 10.3, "B": 7.4}}, "structure": {"cell": {"a": 10.414}, "sites": [["Mn", "8c", 0.25, 0.25, 0.25], ["Co", "4a", 0, 0, 0], ["Co", "32f", 0.3832, 0.3832, 0.3832], ["Co", "48h", 0, 0.1716, 0.1716], ["B", "24e", 0.2727, 0, 0]], "relaxed_in": "r²SCAN", "starting_structure": "a calculated one from the Materials Project"}, "ground_state": {"method": "r²SCAN", "program": "our DFT code", "energy_above_hull_meV_per_atom": 44, "magnetic_order": "ferromagnetic"}, "run_times": {"this_property": ["Our DFT code, r²SCAN single point with Bader charges (29 atoms, 7×7×7 k-mesh, spin-polarised): 72 s on 16 vCPUs (AMD EPYC)."]}}